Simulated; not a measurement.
{"formula": "AlTaO4", "space_group": "Pbcn", "property": "point defect", "of": {"defect": "Ti on Ta's site"}, "method": {"name": "r²SCAN supercell at one k-point, searched from several starting structures in PBEsol, corrected for its size, and set against HSE06's band edges", "program": "VASP 6.6.1, with our DFT code for the band edges and the permittivity, and pydefect 0.10.1 for the correction", "known_error": "Twenty-four acceptors' levels were 0.26 eV from measured ones on average, and mostly too deep, and localised holes were up to 0.8 eV too deep; formation energies were 0.5 eV off for Schottky and Frenkel pairs, nearly all in halides, and a like calculation of neutral oxygen vacancies was 0.8 eV off."}, "notes": ["Charges from +1 to −2 were calculated, in a supercell of 96 atoms whose images lie 9.5 Å apart. There, at one mean-value k-point, away from Γ, VASP relaxed ten defect structures with PBEsol, and then, with r²SCAN, the best at each charge that the defect held. A relaxation stops, often at its first step in the second functional, once it is predicted to gain under 4 meV more in the first or 8 meV in the second, and that gain is counted. One that runs out of steps may have up to 50 meV left. The size correction (after Kumagai and Oba) uses a static permittivity of 17 to 46 by axis.", "Where Ti has a partly filled d or f shell, its levels are less sure, since r²SCAN misplaces such a shell.", "The remaining notes are on the crystal's structure and ground state.", "In a wide-gap oxide of Ti, V, Nb, Ta, Mo or W, the gap in r²SCAN is typically 0 to 15% below the measured edge of absorption, by our tests."], "caution": "Some of these results are doubtful; see the notes after them.", "values": {"host_band_gap_eV": 4.96, "stable_charges": [0, -1, -2], "further_charges_may_be_stable": true, "transition_levels": [{"charges": "0/-1", "above_valence_band_eV": 1.08, "below_conduction_band_eV": 3.88, "kind": "hole localised at the defect"}, {"charges": "-1/-2", "above_valence_band_eV": 4.58, "below_conduction_band_eV": 0.38}], "formation_energy_with_fermi_level_at_valence_band_top_eV": {"+1": 2.18, "0": 1.79, "-1": 2.87, "-2": 7.45}, "formation_energy_with_fermi_level_in_mid_gap_eV": 0.39, "growth_for_these_energies": {"favours_the_defect": "most", "chemical_potentials_from_elements_at_0_K_eV": {"Ti": -7.78, "Ta": -8.23}, "in_equilibrium_with": ["O₂ gas at 1000 K and 1 bar", "solid Al₂O₃ from the Materials Project", "solid TiO₂ from the Materials Project"]}, "unpaired_electrons": {"0": 1, "-1": 0, "-2": 1}, "capture_of_a_carrier": {"charge_before": 0, "captures": "electron", "zero_phonon_line_eV": 3.88, "relaxation_energy_eV": 1.28, "mean_phonon_energy_meV": 62, "huang_rhys_factor": 20.5, "classical_barrier_to_nonradiative_capture_eV": 1.32, "emission_peak_if_radiative_eV": 2.6, "emission_width_at_300_K_eV": 0.73}}, "structure": {"cell": {"a": 4.473, "b": 11.286, "c": 4.759}, "sites": [["Al", "4c", 0, 0.0651, 0.25], ["Ta", "4c", 0, 0.3319, 0.25], ["O", "8d", 0.2261, 0.1873, 0.081], ["O", "8d", 0.2329, 0.0573, 0.5771]], "relaxed_in": "r²SCAN", "starting_structure": "a measured one from the Crystallography Open Database"}, "ground_state": {"method": "r²SCAN", "program": "our DFT code", "energy_above_hull_meV_per_atom": 0, "magnetic_order": "none"}, "notes_on_the_results": {"notes": ["Aligned by the mean electrostatic potential, HSE06's valence-band top lies 0.79 eV below r²SCAN's, and its conduction-band bottom 0.28 eV above r²SCAN's, whose gap is 3.88 eV with the supercell's settings. These values leave out spin–orbit coupling, which narrows the ground state's gap by 0.02 eV. Unless it is said below, a deep level stays put while those edges move, so its depth changes by that edge's shift.", "At the level (0/−1) the hole is localised on a single O (one with 1 Al, 1 Ta and 1 Ti neighbours). Its energy is taken from the orbital that it empties, in the distorted cell with that orbital filled, since r²SCAN would spread it out, and moves with the valence-band top from r²SCAN to HSE06. It isn't known whether the defect can turn positive, since no starting structure put a second hole into the first one's distortion.", "At a charge of −1, it has 6 O at 1.87 to 2.12 Å, where Ta had 6 O at 1.91 to 2.08 Å. At a charge of −2, with one unpaired electron and 77% of the atoms' spin on one Ti, it has 6 O at 1.91 to 2.16 Å, where Ta had 6 O at 1.91 to 2.08 Å. At a charge of 0 the defect has the localised hole. 74% of its orbital is on one O. The O's bond to Al, of 1.88 Å, lengthens by 0.02 Å, its bond to Ti, of 2.01 Å, lengthens by 0.19 Å, and its bond to Ta, of 2.03 Å, lengthens by 0.16 Å.", "At a charge of +1 it or the atoms near it can rearrange, but the best such structure that was found misses being stable by 0.38 eV where it comes nearest: it has 6 O at 1.83 to 2.21 Å, where Ta had 6 O at 1.91 to 2.08 Å, and lies 0.4 Å off the site.", "At a charge of 0 the defect can capture an electron from the conduction-band bottom, which frees 3.88 eV. The atoms then move, by 2.7 amu^½ Å in mass-weighted distance, and give 1.28 eV to phonons, so the emission peaks at 2.60 eV. Of that relaxation, 0.39 eV is the correction for the cell's size, mostly for the ions' polarisation beyond it. The motion and its forces are only those within the cell. By the forces that set off that motion, the phonons' mean energy is 62 meV, and so the Huang–Rhys factor is 21. That makes the band 0.67 eV wide at half its height in the cold, and 0.73 eV at 300 K. The two states' parabolas cross 1.3 eV up, which is the classical barrier to capture without light. Any error in HSE06's gap passes into these energies. Stiff modes rule the phonons' mean energy, so the Huang–Rhys factor is a lower bound. The electron is taken from its band's edge, though by this method it first traps itself in this crystal, by 0.25 eV, which would lower the zero-phonon line by as much. In our tests in GaN, this method's emission peaks were 0.15 to 0.9 eV too low.", "By this method a hole also traps itself in the perfect crystal, by 0.70 eV, so no more than the rest of its depth binds it to the defect.", "O₂ is taken as no richer than at 1000 K and 1 bar, and all else is at 0 K. With the Fermi level less than 2.09 eV below the conduction-band bottom its energy is below zero, so it would form until it had pushed the Fermi level back.", "By this method, the last electron at a charge of −2 is bound hardly more deeply, if at all, than one that traps itself in the perfect crystal, which gains 0.25 eV with its self-interaction avoided. So it may belong or pass to the host, and that charge may not be stable. Only the nearest neighbours are listed, so longer bonds may be left out. In such a compound of Ta, HSE06's gap may be too wide as well as too narrow, and the levels' depths err with it. The edges' error also passes into the formation energies of charged states, and of those with a shallow or localised carrier."]}, "run_times": {"this_property": ["Our DFT code, r²SCAN single point (24 atoms, 40 k-points): 12 s on 4 vCPUs (Intel Xeon Platinum 8259CL).", "Our DFT code, HSE06 single point with band energies (24 atoms, 30 k-points, bands at 3 k-points): 61 s on 16 vCPUs (AMD EPYC).", "Our DFT code, r²SCAN single point with band energies (24 atoms, 108 k-points, bands at 4 k-points): 14 s on 4 vCPUs (AMD EPYC).", "Our DFT code, r²SCAN DFPT Γ-point phonons, permittivity and Born charges with their ground state (24 atoms, 40 k-points, further k-points of its own for the field's response): 39 s on 16 vCPUs (AMD EPYC).", "pydefect, finite-size charge corrections, 18 runs: 2 to 6 s each on 4 vCPUs, summing to 58 s.", "Its runs, timed or not, include those on the perfect crystal, and any on an element, but not those behind its hull of competing phases."]}}